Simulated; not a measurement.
{"formula": "BiHfTe", "space_group": "R-3m", "property": "Bader charges", "method": {"name": "r²SCAN+rVV10, with Bader's analysis of the density", "program": "our DFT code", "known_error": "In our tests on over 100 crystals, our DFT code's and VASP's mean charges of an element differed by 0.01 e in the median, and by about 0.3 e at most, in perchlorates, where our DFT code's match a calculation with all the electrons."}, "notes": ["A Bader charge is not an oxidation state: in a salt it's usually smaller, and in an alloy it also counts how the atoms share the space.", "Our own script averages the atoms' charges, and gives any maximum of the density on a bond between two like atoms of a non-metal or metalloid to those atoms.", "Electrons between the atoms, as in an electride, count as an atom's unless the density has a maximum there.", "The values leave out spin–orbit coupling."], "structure": {"cell": {"a": 3.745, "c": 44.026}, "sites": [["Bi", "6c", 0, 0, 0.13], ["Hf", "6c", 0, 0, 0.4137], ["Te", "6c", 0, 0, 0.2943]], "relaxed_in": "r²SCAN+rVV10", "starting_structure": "a calculated one from the Alexandria database"}, "values": {"mean_charges_e": {"Bi": -0.62, "Hf": 1.49, "Te": -0.87}, "mean_basin_volumes_Å3": {"Bi": 36.6, "Hf": 16.3, "Te": 36.2}}, "ground_state": {"method": "r²SCAN+rVV10", "program": "our DFT code", "energy_above_hull_meV_per_atom": 115, "magnetic_order": "none"}, "run_times": {"this_property": ["Our DFT code, r²SCAN+rVV10 single point with Bader charges (6 atoms, 675 k-points): 27 s on 4 vCPUs (Intel Xeon)."]}}